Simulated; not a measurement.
{"formula": "Zr8C2N3", "space_group": "C2/m", "property": "surface energy and work function", "of": {"face": "(0 0 1)", "termination": "half a plane of N, with Zr at 0.91 Å beneath it as cut"}, "method": {"name": "r²SCAN on a slab", "program": "dft", "known_error": "In our r²SCAN tests, work functions were 0.2 eV too low on average and up to 0.7 (37 faces of 16 crystals), and five elements' mean surface energies within 21% of measurement; compounds' are untested."}, "notes": ["The surface stress is rough: in our test on one face of a metal, it went from 0.8 to 1.9 N/m with the mesh and the thickness.", "The cut leaves half of one plane on each side, and a face that ends in a whole plane can have very different values.", "The cut breaks 34.0 Zr–Zr (3.11 to 3.48 Å) and 17.0 Zr–N (2.27 to 2.36 Å) bonds per nm², for the two new faces together.", "The slab is bare and stoichiometric. A learned potential (PET-OMat) chose its cut and starting positions, from which r²SCAN relaxed it. A reconstruction may have been missed, and no other thickness was tried."], "structure": {"cell": {"a": 10.746, "b": 6.576, "c": 5.634, "beta": 91.41}, "sites": [["Zr", "4i", 0.1145, 0, 0.6781], ["Zr", "4i", 0.3803, 0, 0.3384], ["Zr", "8j", 0.1292, 0.2438, 0.1666], ["C", "4i", 0.2595, 0, 1.0009], ["N", "2a", 0, 0, 0], ["N", "4h", 0, 0.2491, 0.5]], "relaxed_in": "r²SCAN", "starting_structure": "a calculated one from the Alexandria database", "slab": {"atoms": 26, "thickness_A": 11.3, "surface_cell": {"a": 6.3, "b": 6.3, "gamma": 117.1}}}, "values": {"surface_energy_J_per_m2": 2.21, "work_function_eV": 3.74, "tensile_surface_stress_averaged_over_directions_N_per_m": -1.0, "outer_atoms_move_out_from_slab_middle_A": {"N": -0.57}}, "ground_state": {"method": "r²SCAN", "program": "dft", "energy_above_hull_meV_per_atom": 97, "magnetic_order": "none"}, "notes_on_the_results": {"notes": ["Another cut of this face gives 2.4 J/m², as the mean of its two sides."]}, "run_times": {"this_property": ["The learned potential PET-OMat, first guess at the structure, which DFT may not use (13 atoms): 11 s on 4 vCPUs (Intel Xeon).", "The learned potential PET-OMat, screening and relaxations of candidate slabs, 3 runs (at most 112 atoms): from 57 s (1 face) to 3.0 min (15 faces) on 16 vCPUs (Intel Xeon), summing to 5.3 min.", "r²SCAN relaxation in a fixed cell, 3 runs (cell with vacuum): from 36 s (26 atoms, 42 k-points, 7 steps) to 70 s (26 atoms, 36 k-points, 6 steps) on 16 vCPUs (AMD EPYC), summing to 2.8 min.", "r²SCAN single point, 3 runs: from 33 s (26 atoms, 81 k-points, cell with vacuum) to 72 s (52 atoms, 50 k-points, cell with vacuum) on 16 vCPUs (AMD EPYC), summing to 2.6 min.", "r²SCAN single point, 3 runs: from 52 s (13 atoms, 972 k-points) to 91 s (13 atoms, 1,050 k-points) on 4 vCPUs, summing to 3.6 min.", "r²SCAN relaxation in a fixed cell (26 atoms, 36 k-points, cell with vacuum, 6 steps): 57 s on 16 vCPUs (Intel Xeon).", "r²SCAN single point (26 atoms, 81 k-points, cell with vacuum): 52 s on 16 vCPUs (Intel Xeon).", "Together these used 3.6 vCPU-hours.", "These runs were for 4 cuts of its faces together."]}}